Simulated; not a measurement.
{"formula": "La6Pt5", "space_group": "C2/m", "property": "plasma frequency and Fermi velocity", "method": {"name": "r²SCAN", "program": "The DFT code and BoltzTraP2 26.3.1", "known_error": "In our tests on 28 metals, its plasma frequencies missed the measured ones by 13% in the median and were mostly too high, most of all in the magnets Fe and FeSn, at 1.7 and 2.6 times the measured."}, "notes": ["BoltzTraP2 interpolated the bands from 1550 irreducible k-points. The sums over the Fermi surface are at 300 K, without spin–orbit coupling. The plasma frequency is Drude's, unscreened. All electrons are taken to have one mean free path λ, which isn't calculated. Correlations that make electrons heavier are left out."], "structure": {"cell": {"a": 7.364, "b": 12.751, "c": 7.333, "beta": 109.39}, "sites": [["La", "4i", 0.2398, 0, 0.7538], ["La", "8j", 0.2403, 0.1727, 0.2418], ["Pt", "2a", 0, 0, 0], ["Pt", "4g", 0, 0.3379, 0], ["Pt", "4h", 0, 0.1677, 0.5]], "relaxed_in": "r²SCAN", "starting_structure": "a calculated one from the Alexandria database"}, "values": {"plasma_frequency_eV": 2.95, "rms_fermi_velocity_1e5_m_per_s": 3.59, "resistivity_times_mean_free_path_1e-16_ohm_m2": 22.2, "lowest_plasma_frequency_eV": 2.69, "highest_plasma_frequency_eV": 3.13, "resistivity_times_mean_free_path_along_best_axis_1e-16_ohm_m2": 19.6, "resistivity_times_mean_free_path_along_worst_axis_1e-16_ohm_m2": 26.3}, "ground_state": {"method": "r²SCAN", "program": "dft", "energy_above_hull_meV_per_atom": 18, "magnetic_order": "none"}, "notes_on_the_results": {"notes": ["The plasma frequency is 3.13 eV at 9° from c, 3.01 along b and 2.69 at 9° from the normal to the bc plane, with a root mean square of 2.95. On their own k-mesh, these sums have 0.76 states per eV and atom at the Fermi level.", "The resistivity times λ is 19.6 × 10⁻¹⁶ Ω m² at 9° from c, 21.6 along b and 26.3 at 9° from the normal to the bc plane, with a harmonic mean of 22.2."]}, "run_times": {"this_property": ["r²SCAN single point with band energies, 8 runs (11 atoms, 135 k-points): from 18 s (bands at 88 k-points) to 60 s (bands at 775 k-points) on 16 vCPUs (AMD EPYC), summing to 4.5 min.", "BoltzTraP2, band interpolation and Boltzmann transport, 4 runs (11 atoms): from 3 s (6 bands, 88 irreducible k-points) to 11 s (7 bands, 1,550 irreducible k-points) on 4 vCPUs (AMD EPYC), summing to 21 s.", "Together these used 73 vCPU-minutes."]}}